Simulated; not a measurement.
{"formula": "EuAuCd", "space_group": "Pnma", "property": "Mössbauer parameters", "of": {"nucleus": "151Eu"}, "method": {"name": "r²SCAN", "program": "dft", "known_error": "In our tests its isomer shifts missed 26 measured ones by 1.3 mm/s on average, of a range of 14."}, "notes": ["The parameters are for atoms at rest. Velocities are for the γ ray of 21.54 keV. The coupling is eQVzz, for the ground level's tabulated quadrupole moment Q of +903 mb (Stone, IAEA, INDC(NDS)-0833, 2021).", "The isomer shift is against EuF₃, from the density at the nucleus by a straight line that is fitted to the measured shifts of 26 sites. It spreads the shifts of Eu(II) about half as widely again as they are measured. For Eu(III) it has held only in oxides and a fluoride. Beside Cl and Br, r²SCAN left that ion partly divalent, and its shift 4 mm/s too low. We haven't compared this nucleus's calculated couplings with measured ones.", "Spin–orbit coupling is left out, which can move the gradients at and beside Eu and Au. In our tests it moved some heavy elements' by next to nothing, and Bi's in Bi₂Se₃ by over half.", "The gradients are those of the magnetic state, whose order, uneven filling of the orbitals or slight distortion can give a site a gradient or an asymmetry that the structure's symmetry forbids.", "In a metal, Eu that is really trivalent or of intermediate valence can come out too nearly divalent, with a shift that is several mm/s too low.", "The remaining notes are on the crystal's structure and ground state.", "r²SCAN puts Eu's filled 4f levels too high, which narrows the gap of a compound of divalent Eu or closes it, and its volume can be 5% too small.", "r²SCAN can choose the wrong magnetic order in a metal."], "caution": "The crystal's structure or ground state is in some doubt; see the notes after the results.", "values": {"sites": {"Eu": {"isomer_shift_mm_per_s": -7.6, "quadrupole_coupling_mm_per_s": 8.06, "Vzz_1e21_V_per_m2": 6.41, "asymmetry": 0.38, "Vzz_axis": "towards a neighbouring Au"}}}, "structure": {"cell": {"a": 7.513, "b": 4.481, "c": 8.839}, "sites": [["Eu", "4c", 0.0408, 0.25, 0.1832], ["Au", "4c", 0.2554, 0.25, 0.8741], ["Cd", "4c", 0.1425, 0.25, 0.5604]], "relaxed_in": "r²SCAN", "starting_structure": "a measured one from the Crystallography Open Database"}, "ground_state": {"method": "r²SCAN", "program": "dft", "energy_above_hull_meV_per_atom": 0, "magnetic_order": "antiferromagnetic"}, "notes_on_the_results": {"notes": ["No hyperfine field is given, since in our tests at Eu and Gd its contact part was 3 to 8 times the whole measured field.", "The remaining notes are on the crystal's structure and ground state.", "Spin–orbit coupling takes the ground state's density of states at the Fermi level from 0.70 to 0.87 per eV per atom. So large a change may come from a sharp peak, and is then unreliable."]}, "run_times": {"this_property": ["r²SCAN single point with electric field gradients, 2 runs (24 atoms, spin-polarised): 2.0 min (160 k-points) and 10 min (300 k-points) on 16 vCPUs (AMD EPYC)."]}}